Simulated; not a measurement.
{"formula": "MgSiP2", "space_group": "I-42d", "property": "point defect", "of": {"defect": "interstitial P"}, "method": {"name": "r²SCAN supercell at one k-point, searched from several starting structures in PBEsol, corrected for its size, and set against HSE06's band edges", "program": "VASP 6.6.1, with our DFT code for the band edges and the permittivity, and pydefect 0.10.1 for the correction", "known_error": "This sort of defect wasn't checked systematically, but donors' levels deeper than 0.1 eV were 0.4 eV from measured ones on average, and anion vacancies' 0.6 eV; formation energies were 0.5 eV off for Schottky and Frenkel pairs, nearly all in halides, and a like calculation of neutral oxygen vacancies was 0.8 eV off."}, "notes": ["Charges from +3 to −3 were calculated, in a supercell of 48 atoms whose images lie 10.4 Å apart. There, at one mean-value k-point, away from Γ, VASP relaxed 24 defect structures with PBEsol, and then, with r²SCAN, the best at each charge that the defect held. A relaxation stops, often at its first step in the second functional, once it is predicted to gain under 4 meV more in the first or 8 meV in the second, and that gain is counted. One that runs out of steps may have up to 50 meV left. The size correction (after Kumagai and Oba) uses a static permittivity of 10.0 to 10.4 by axis.", "The remaining notes are on the crystal's structure and ground state.", "The gap in r²SCAN is typically 20 to 30% too narrow, by our tests."], "caution": "Some of these results are doubtful; see the notes after them.", "structure": {"cell": {"a": 5.722, "c": 10.192}, "sites": [["Mg", "4a", 0, 0, 0], ["Si", "4b", 0, 0, 0.5], ["P", "8d", 0.2927, 0.25, 0.125]], "relaxed_in": "r²SCAN", "starting_structure": "a calculated one from the Open Quantum Materials Database"}, "values": {"host_band_gap_eV": 2.0, "stable_charges": [3, 1, 0, -1], "transition_levels": [{"charges": "+3/+1", "above_valence_band_eV": 0.14, "below_conduction_band_eV": 1.86}, {"charges": "+1/0", "above_valence_band_eV": 1.01, "below_conduction_band_eV": 0.99}, {"charges": "0/-1", "above_valence_band_eV": 1.31, "below_conduction_band_eV": 0.69}], "formation_energy_with_fermi_level_at_valence_band_top_eV": {"+3": 1.27, "+2": 1.68, "+1": 1.54, "0": 2.56, "-1": 3.87}, "formation_energy_with_fermi_level_in_mid_gap_eV": 2.54, "growth_for_these_energies": {"favours_the_defect": "most", "chemical_potentials_from_elements_at_0_K_eV": {"P": -0.08}, "in_equilibrium_with": ["solid MgP₄ from the Materials Project", "solid SiP from the Materials Project"]}, "opposite_growth": {"chemical_potentials_from_elements_at_0_K_eV": {"P": -0.55}, "in_equilibrium_with": ["elemental Si", "solid Mg₃P₂ from the Materials Project"], "adds_to_formation_energy_eV": 0.47}, "unpaired_electrons": {"+3": 0, "+1": 0, "0": 1, "-1": 0}, "capture_of_a_carrier": {"charge_before": 0, "captures": "hole", "zero_phonon_line_eV": 1.01, "relaxation_energy_eV": 0.63, "mean_phonon_energy_meV": null, "huang_rhys_factor": null, "classical_barrier_to_nonradiative_capture_eV": null, "emission_peak_if_radiative_eV": null, "emission_width_at_300_K_eV": null}}, "ground_state": {"method": "r²SCAN", "program": "our DFT code", "energy_above_hull_meV_per_atom": 0, "magnetic_order": "none"}, "notes_on_the_results": {"notes": ["Aligned by the mean electrostatic potential, HSE06's valence-band top lies 0.31 eV below r²SCAN's, and its conduction-band bottom 0.06 eV above r²SCAN's, whose gap is 1.62 eV with the supercell's settings. Unless it is said below, a deep level stays put while those edges move, so its depth changes by that edge's shift.", "The level (+3/+1) takes more than one electron at once (negative U), and there the charge +2 lies 0.27 eV higher.", "At a charge of −1, it has 1 P at 2.13 Å and 1 Si at 2.14 Å, and one P atom has moved 0.8 Å away from it. At a charge of 0, with one unpaired electron and 48% of the atoms' spin on one P, it has 1 P at 2.10 Å and 1 Si at 2.17 Å, and one P atom has moved 0.7 Å away from it. At a charge of +1, it has 2 P at 2.12 to 2.33 Å and 1 Si at 2.17 Å, and one P atom has moved 0.8 Å off its site. At a charge of +3, it has 2 P at 2.23 to 2.28 Å, 1 Si at 2.31 Å and 1 Mg at 2.61 Å, and one P atom has moved 1.5 Å off its site.", "From its element at 0 K, whatever else that would form, it costs 0.08 eV less.", "At a charge of 0 the defect can capture a hole from the valence-band top, which frees 1.01 eV. The atoms then rearrange, by 9.6 amu^½ Å in mass-weighted distance, and give 0.63 eV to phonons, so the emission peaks at 0.38 eV. Of that relaxation, 0.03 eV is the correction for the cell's size, mostly for the ions' polarisation beyond it. The motion and its forces are only those within the cell. An atom moves by 1.5 Å or more, so that distance is too long if a like site lies nearer. By the forces that set off that motion, the phonons' mean energy is 17 meV, and so the Huang–Rhys factor is 37. That makes the band 0.24 eV wide at half its height in the cold, and 0.43 eV at 300 K. The two states' parabolas cross 0.06 eV up, which is the classical barrier to capture without light. Any error in HSE06's gap passes into these energies. One pair of parabolas doesn't describe so long a move, so the phonons' energy, the Huang–Rhys factor and the barrier can't be trusted. By these energies so much of what the capture frees goes to phonons that it would hardly give light, so its peak and width are only for information. In our tests in GaN, this method's emission peaks were 0.15 to 0.9 eV too low.", "That near the valence-band top, and at so high a charge, (+3/+1) may not lie in the gap at all, given the error of the correction for the cell's size.", "With the Fermi level at the valence-band top, the formation energy is 8.28 eV at a charge of −2 and 10.89 eV at −3. By these runs those charges are never stable, and in a larger cell the defect may not keep them.", "The size correction reaches 1.9 eV, so the energy at a charge of +3 is less sure. The level (+3/+1) lies inside r²SCAN's own valence band, and would leave the gap if it moved with that edge to HSE06's. Each charge's spin was chosen in PBEsol, at a k-point that splits degenerate levels, so a higher one may be the true one. Only its likeliest places were calculated, so a lower one may have been missed. Only the nearest neighbours are listed, so longer bonds may be left out."]}, "run_times": {"this_property": ["Our DFT code, r²SCAN single point (8 atoms, 75 k-points): 5 s on 4 vCPUs (AMD EPYC).", "Our DFT code, HSE06 single point with band energies (8 atoms, 75 k-points, bands at 4 k-points): 31 s on 16 vCPUs (AMD EPYC).", "Our DFT code, r²SCAN single point with band energies (8 atoms, 5×5×5 k-mesh, bands at 4 k-points): 7 s on 4 vCPUs (AMD EPYC).", "Our DFT code, r²SCAN DFPT Γ-point phonons, permittivity and Born charges with their ground state (8 atoms, 5×5×5 k-mesh, 5×5×5 k-mesh for the density and further k-points of its own for the field's response): 1.8 min on 4 vCPUs (Intel Xeon).", "pydefect, finite-size charge corrections, 30 runs: 2 to 3 s each on 4 vCPUs (AMD EPYC), summing to 61 s.", "Its runs, timed or not, include those on the perfect crystal, and any on an element, but not those behind its hull of competing phases."]}}